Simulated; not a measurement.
{"material": "amorphous Sc₀.₇Ca₀.₃O₁.₃₅ on 4H-SiC", "family": "amorphous insulators on GaN and silicon carbide", "design": {"channel": "4H-SiC", "host": "Sc", "guest": "Ca", "share": 0.3, "nitrogen": 0}, "what": "one periodic stack of amorphous Sc₀.₇Ca₀.₃O₁.₃₅ and 4H-SiC(0001), with two interfaces", "formula": "Ca13Sc30C120H24O70Si120", "method": "Quenched from the melt with the learned potential PET-MAD, and partly relaxed in r²SCAN with the channel's inner planes held. The barriers use this stack's line-up, HSE06 edges for the channel, and dielectric-dependent PBE0 edges for the vibrating glass. The channel is two mirrored halves, whose backs are capped with hydrogen and face each other across a gap.", "check_against_measurements": {"summary": "Barriers for holes were compared with 18 photoemission values from three groups, mostly of simple oxides on GaN. A change of insulator within one group's values was 0.63 eV off, against 1.03 eV for predicting no change, but among the metal oxides alone it was hardly better than predicting no change. Barriers for electrons failed the same check (1.6 eV off, no better than no change), and oxynitrides, the interface's own dipole and the other properties are unchecked.", "properties": {"barrier for holes": {"bar": "missed, with an error in a change of 0.63 eV, where 0.5 was allowed and predicting no change gives 1.03", "least_change_taken_as_resolved": "0.65 eV"}}, "failed": {"barrier for electrons": "an error in a change of 1.63 eV, against a bar of 0.50 and 1.60 for predicting no change"}}, "known_limit": "Against 12 measured cases on GaN and SiC, ten of this method's conduction edges were within about 0.8 eV, as often high as low. MgO's was about 3 eV too low, and that of an oxide of Al and Ti 1.5 eV too high. So a change in the barrier for electrons between insulators was no better than predicting none.", "caveats": ["By our own rule, a cell is partly crystallised if its cations' strongest Bragg peak is over half a perfect crystal's. Glassy ones have 0.15 to 0.4 of it, and some lie between.", "The hybrid's gaps of these glasses can miss those of real films by about 2 eV either way. Silica's is 9.9 eV against a measured 8.9 (Afanas'ev and Stesmans, 2000), and MgO's barriers on GaN are 2.3 eV for holes and 0.1 for electrons, against a measured 1.2 and 2.8 (Supardan and colleagues, 2019)."], "quench_ps": 13.8, "partly_crystallised": false, "strongest_bragg_peak_of_the_cations": 0.309, "barriers_ev": {"electrons": 0.392, "holes": 2.228}, "r2scan_gap_at_one_k_point_ev": 1.458, "largest_force_left_ev_angstrom": 0.101, "structure_from_learned_potential": {"lattice_angstrom": [[9.228, 5.328, 0.0], [-9.228, 5.328, 0.0], [0.0, 0.0, 45.784]], "sites_fractional": [["Si", 0.994, 0.4976, 0.6004], ["Si", 0.1641, 0.8325, 0.5911], ["Si", 0.0018, 0.0049, 0.6005], ["Si", 0.1654, 0.3376, 0.5994], ["Si", 0.3396, 0.667, 0.6001], ["Si", 0.3274, 0.1656, 0.5994], ["Si", 0.4958, 0.4925, 0.5973], ["Si", 0.664, 0.8312, 0.5994], ["Si", 0.4928, 0.999, 0.5996], ["Si", 0.671, 0.3347, 0.5996], ["Si", 0.8284, 0.6678, 0.5969], ["Si", 0.8262, 0.1594, 0.5998], ["C", 0.1666, 0.6639, 0.5869], ["C", 0.3294, 0.0006, 0.584], ["C", 0.1647, 0.1694, 0.5851], ["C", 0.3323, 0.5005, 0.5842], ["C", 0.4994, 0.8351, 0.5854], ["C", 0.4995, 0.3275, 0.585], ["C", 0.6615, 0.6647, 0.5841], ["C", 0.8324, 0.9969, 0.5857], ["C", 0.6628, 0.1644, 0.5855], ["C", 0.8335, 0.5023, 0.5847], ["C", 0.9985, 0.836, 0.5846], ["C", 0.9942, 0.3318, 0.586], ["Si", 0.1668, 0.6651, 0.5436], ["Si", 0.3335, 0.0011, 0.5428], ["Si", 0.1662, 0.1676, 0.544], ["Si", 0.3333, 0.5002, 0.5436], ["Si", 0.5005, 0.8336, 0.5441], ["Si", 0.4999, 0.332, 0.5439], ["Si", 0.6652, 0.6663, 0.5434], ["Si", 0.8333, 0.9998, 0.5442], ["Si", 0.6661, 0.1662, 0.5442], ["Si", 0.8329, 0.4995, 0.5436], ["Si", 0.9995, 0.8345, 0.5428], ["Si", 0.9983, 0.3327, 0.5444], ["C", 0.1667, 0.5, 0.5299], ["C", 0.3333, 0.8333, 0.5299], ["C", 0.1667, 1.0, 0.5299], ["C", 0.3333, 0.3333, 0.5299], ["C", 0.5, 0.6667, 0.5299], ["C", 0.5, 0.1667, 0.5299], ["C", 0.6667, 0.5, 0.5299], ["C", 0.8333, 0.8333, 0.5299], ["C", 0.6667, 1.0, 0.5299], ["C", 0.8333, 0.3333, 0.5299], ["C", 0.0, 0.6667, 0.5299], ["C", 0.0, 0.1667, 0.5299], ["Si", 0.1667, 0.5, 0.4886], ["Si", 0.3333, 0.8333, 0.4886], ["Si", 0.1667, 1.0, 0.4886], ["Si", 0.3333, 0.3333, 0.4886], ["Si", 0.5, 0.6667, 0.4886], ["Si", 0.5, 0.1667, 0.4886], ["Si", 0.6667, 0.5, 0.4886], ["Si", 0.8333, 0.8333, 0.4886], ["Si", 0.6667, 1.0, 0.4886], ["Si", 0.8333, 0.3333, 0.4886], ["Si", 0.0, 0.6667, 0.4886], ["Si", 0.0, 0.1667, 0.4886], ["C", 0.1667, 0.6667, 0.4748], ["C", 0.3333, 0.0, 0.4748], ["C", 0.1667, 0.1667, 0.4748], ["C", 0.3333, 0.5, 0.4748], ["C", 0.5, 0.8333, 0.4748], ["C", 0.5, 0.3333, 0.4748], ["C", 0.6667, 0.6667, 0.4748], ["C", 0.8333, 0.0, 0.4748], ["C", 0.6667, 0.1667, 0.4748], ["C", 0.8333, 0.5, 0.4748], ["C", 0.0, 0.8333, 0.4748], ["C", 0.0, 0.3333, 0.4748], ["Si", 0.1667, 0.6667, 0.4336], ["Si", 0.3333, 0.0, 0.4336], ["Si", 0.1667, 0.1667, 0.4336], ["Si", 0.3333, 0.5, 0.4336], ["Si", 0.5, 0.8333, 0.4336], ["Si", 0.5, 0.3333, 0.4336], ["Si", 0.6667, 0.6667, 0.4336], ["Si", 0.8333, 0.0, 0.4336], ["Si", 0.6667, 0.1667, 0.4336], ["Si", 0.8333, 0.5, 0.4336], ["Si", 0.0, 0.8333, 0.4336], ["Si", 0.0, 0.3333, 0.4336], ["C", 1.0, 0.5, 0.4199], ["C", 0.1667, 0.8333, 0.4199], ["C", 0.0, 0.0, 0.4199], ["C", 0.1667, 0.3333, 0.4199], ["C", 0.3333, 0.6667, 0.4199], ["C", 0.3333, 0.1667, 0.4199], ["C", 0.5, 0.5, 0.4199], ["C", 0.6667, 0.8333, 0.4199], ["C", 0.5, 1.0, 0.4199], ["C", 0.6667, 0.3333, 0.4199], ["C", 0.8333, 0.6667, 0.4199], ["C", 0.8333, 0.1667, 0.4199], ["Si", 1.0, 0.5, 0.3786], ["Si", 0.1667, 0.8333, 0.3786], ["Si", 0.0, 0.0, 0.3786], ["Si", 0.1667, 0.3333, 0.3786], ["Si", 0.3333, 0.6667, 0.3786], ["Si", 0.3333, 0.1667, 0.3786], ["Si", 0.5, 0.5, 0.3786], ["Si", 0.6667, 0.8333, 0.3786], ["Si", 0.5, 1.0, 0.3786], ["Si", 0.6667, 0.3333, 0.3786], ["Si", 0.8333, 0.6667, 0.3786], ["Si", 0.8333, 0.1667, 0.3786], ["C", 0.1667, 0.6667, 0.3648], ["C", 0.3333, 0.0, 0.3648], ["C", 0.1667, 0.1667, 0.3648], ["C", 0.3333, 0.5, 0.3648], ["C", 0.5, 0.8333, 0.3648], ["C", 0.5, 0.3333, 0.3648], ["C", 0.6667, 0.6667, 0.3648], ["C", 0.8333, 0.0, 0.3648], ["C", 0.6667, 0.1667, 0.3648], ["C", 0.8333, 0.5, 0.3648], ["C", 0.0, 0.8333, 0.3648], ["C", 0.0, 0.3333, 0.3648], ["H", 0.1667, 0.6667, 0.3414], ["H", 0.3333, 0.0, 0.3414], ["H", 0.1667, 0.1667, 0.3414], ["H", 0.3333, 0.5, 0.3414], ["H", 0.5, 0.8333, 0.3414], ["H", 0.5, 0.3333, 0.3414], ["H", 0.6667, 0.6667, 0.3414], ["H", 0.8333, 0.0, 0.3414], ["H", 0.6667, 0.1667, 0.3414], ["H", 0.8333, 0.5, 0.3414], ["H", 0.0, 0.8333, 0.3414], ["H", 0.0, 0.3333, 0.3414], ["Si", 0.0037, 0.5074, 0.9981], ["Si", 0.1683, 0.8354, 0.9989], ["Si", 0.0065, 0.0067, 0.9983], ["Si", 0.1707, 0.3364, 0.9991], ["Si", 0.3335, 0.6685, 0.9987], ["Si", 0.335, 0.1694, 0.003], ["Si", 0.5039, 0.504, 0.0004], ["Si", 0.6702, 0.839, 0.9995], ["Si", 0.5017, 0.0007, 0.0005], ["Si", 0.675, 0.3437, 0.0015], ["Si", 0.8333, 0.6705, 0.9999], ["Si", 0.835, 0.17, 0.9976], ["C", 0.1698, 0.6704, 0.0133], ["C", 0.3357, 0.0012, 0.0141], ["C", 0.1682, 0.1703, 0.0144], ["C", 0.3354, 0.5029, 0.0131], ["C", 0.5017, 0.835, 0.0134], ["C", 0.5042, 0.3376, 0.0145], ["C", 0.6682, 0.6719, 0.014], ["C", 0.8375, 0.005, 0.0122], ["C", 0.6694, 0.1703, 0.0129], ["C", 0.8387, 0.5072, 0.0142], ["C", 0.0021, 0.8379, 0.0127], ["C", 0.0016, 0.336, 0.012], ["Si", 0.1671, 0.6671, 0.0545], ["Si", 0.3335, 0.9994, 0.0552], ["Si", 0.1661, 0.1671, 0.0552], ["Si", 0.3333, 0.5006, 0.0546], ["Si", 0.4999, 0.8332, 0.0548], ["Si", 0.5009, 0.3345, 0.0555], ["Si", 0.6669, 0.6679, 0.055], ["Si", 0.8344, 0.001, 0.0543], ["Si", 0.6675, 0.1672, 0.0547], ["Si", 0.8348, 0.5015, 0.0551], ["Si", 0.0003, 0.8342, 0.0544], ["Si", 0.0001, 0.3337, 0.054], ["C", 0.1667, 0.5, 0.0686], ["C", 0.3333, 0.8333, 0.0686], ["C", 0.1667, 1.0, 0.0686], ["C", 0.3333, 0.3333, 0.0686], ["C", 0.5, 0.6667, 0.0686], ["C", 0.5, 0.1667, 0.0686], ["C", 0.6667, 0.5, 0.0686], ["C", 0.8333, 0.8333, 0.0686], ["C", 0.6667, 1.0, 0.0686], ["C", 0.8333, 0.3333, 0.0686], ["C", 0.0, 0.6667, 0.0686], ["C", 0.0, 0.1667, 0.0686], ["Si", 0.1667, 0.5, 0.11], ["Si", 0.3333, 0.8333, 0.11], ["Si", 0.1667, 1.0, 0.11], ["Si", 0.3333, 0.3333, 0.11], ["Si", 0.5, 0.6667, 0.11], ["Si", 0.5, 0.1667, 0.11], ["Si", 0.6667, 0.5, 0.11], ["Si", 0.8333, 0.8333, 0.11], ["Si", 0.6667, 1.0, 0.11], ["Si", 0.8333, 0.3333, 0.11], ["Si", 0.0, 0.6667, 0.11], ["Si", 0.0, 0.1667, 0.11], ["C", 0.1667, 0.6667, 0.1238], ["C", 0.3333, 0.0, 0.1238], ["C", 0.1667, 0.1667, 0.1238], ["C", 0.3333, 0.5, 0.1238], ["C", 0.5, 0.8333, 0.1238], ["C", 0.5, 0.3333, 0.1238], ["C", 0.6667, 0.6667, 0.1238], ["C", 0.8333, 0.0, 0.1238], ["C", 0.6667, 0.1667, 0.1238], ["C", 0.8333, 0.5, 0.1238], ["C", 0.0, 0.8333, 0.1238], ["C", 0.0, 0.3333, 0.1238], ["Si", 0.1667, 0.6667, 0.165], ["Si", 0.3333, 0.0, 0.165], ["Si", 0.1667, 0.1667, 0.165], ["Si", 0.3333, 0.5, 0.165], ["Si", 0.5, 0.8333, 0.165], ["Si", 0.5, 0.3333, 0.165], ["Si", 0.6667, 0.6667, 0.165], ["Si", 0.8333, 0.0, 0.165], ["Si", 0.6667, 0.1667, 0.165], ["Si", 0.8333, 0.5, 0.165], ["Si", 0.0, 0.8333, 0.165], ["Si", 0.0, 0.3333, 0.165], ["C", 1.0, 0.5, 0.1786], ["C", 0.1667, 0.8333, 0.1786], ["C", 0.0, 0.0, 0.1786], ["C", 0.1667, 0.3333, 0.1786], ["C", 0.3333, 0.6667, 0.1786], ["C", 0.3333, 0.1667, 0.1786], ["C", 0.5, 0.5, 0.1786], ["C", 0.6667, 0.8333, 0.1786], ["C", 0.5, 1.0, 0.1786], ["C", 0.6667, 0.3333, 0.1786], ["C", 0.8333, 0.6667, 0.1786], ["C", 0.8333, 0.1667, 0.1786], ["Si", 1.0, 0.5, 0.22], ["Si", 0.1667, 0.8333, 0.22], ["Si", 0.0, 0.0, 0.22], ["Si", 0.1667, 0.3333, 0.22], ["Si", 0.3333, 0.6667, 0.22], ["Si", 0.3333, 0.1667, 0.22], ["Si", 0.5, 0.5, 0.22], ["Si", 0.6667, 0.8333, 0.22], ["Si", 0.5, 1.0, 0.22], ["Si", 0.6667, 0.3333, 0.22], ["Si", 0.8333, 0.6667, 0.22], ["Si", 0.8333, 0.1667, 0.22], ["C", 0.1667, 0.6667, 0.2338], ["C", 0.3333, 0.0, 0.2338], ["C", 0.1667, 0.1667, 0.2338], ["C", 0.3333, 0.5, 0.2338], ["C", 0.5, 0.8333, 0.2338], ["C", 0.5, 0.3333, 0.2338], ["C", 0.6667, 0.6667, 0.2338], ["C", 0.8333, 0.0, 0.2338], ["C", 0.6667, 0.1667, 0.2338], ["C", 0.8333, 0.5, 0.2338], ["C", 0.0, 0.8333, 0.2338], ["C", 0.0, 0.3333, 0.2338], ["H", 0.1667, 0.6667, 0.2571], ["H", 0.3333, 0.0, 0.2571], ["H", 0.1667, 0.1667, 0.2571], ["H", 0.3333, 0.5, 0.2571], ["H", 0.5, 0.8333, 0.2571], ["H", 0.5, 0.3333, 0.2571], ["H", 0.6667, 0.6667, 0.2571], ["H", 0.8333, 0.0, 0.2571], ["H", 0.6667, 0.1667, 0.2571], ["H", 0.8333, 0.5, 0.2571], ["H", 0.0, 0.8333, 0.2571], ["H", 0.0, 0.3333, 0.2571], ["O", 0.1762, 0.3297, 0.9632], ["O", 0.651, 0.7802, 0.848], ["Sc", 0.7932, 0.0298, 0.8355], ["Ca", 0.4022, 0.7168, 0.7249], ["O", 0.2274, 0.1887, 0.7814], ["O", 0.8369, 0.2851, 0.748], ["Sc", 0.577, 0.0468, 0.7878], ["Sc", 0.7454, 0.2372, 0.8757], ["Sc", 0.529, 0.8516, 0.8714], ["Ca", 0.1488, 0.1987, 0.6675], ["Ca", 0.0114, 0.3552, 0.9362], ["O", 0.0041, 0.106, 0.8431], ["Sc", 0.3954, 0.0125, 0.7259], ["O", 0.5941, 0.2768, 0.8599], ["O", 0.9384, 0.8886, 0.8907], ["O", 0.6653, 0.8476, 0.9631], ["O", 0.8193, 0.6663, 0.9645], ["O", 0.949, 0.3827, 0.8893], ["O", 0.1709, 0.8383, 0.9637], ["Sc", 0.9104, 0.7044, 0.8041], ["O", 0.8526, 0.6051, 0.9053], ["Sc", 0.1064, 0.0548, 0.8752], ["O", 0.0047, 0.513, 0.9632], ["O", 0.9972, 0.7625, 0.6814], ["Ca", 0.5044, 0.289, 0.6634], ["Ca", 0.1761, 0.5209, 0.6678], ["Ca", 0.0065, 0.6079, 0.8716], ["O", 0.5118, 0.826, 0.9149], ["O", 0.537, 0.9544, 0.8317], ["O", 0.4733, 0.4186, 0.8114], ["O", 0.0113, 0.2974, 0.6867], ["O", 0.3135, 0.1516, 0.6347], ["O", 0.3361, 0.1703, 0.9674], ["Sc", 0.5951, 0.5793, 0.7151], ["Sc", 0.3025, 0.2401, 0.7361], ["Ca", 0.5835, 0.9582, 0.6682], ["O", 0.2087, 0.4352, 0.8391], ["O", 0.4619, 0.9931, 0.6341], ["O", 0.3758, 0.5273, 0.6916], ["Sc", 0.6054, 0.4337, 0.771], ["Sc", 0.6675, 0.0089, 0.9336], ["Ca", 0.8449, 0.849, 0.6664], ["O", 0.5044, 0.2294, 0.7416], ["O", 0.657, 0.8219, 0.6354], ["O", 0.2006, 0.9064, 0.7457], ["O", 0.3006, 0.0935, 0.852], ["O", 0.8073, 0.1406, 0.6352], ["O", 0.8318, 0.6872, 0.6316], ["Sc", 0.4315, 0.1715, 0.8893], ["Sc", 0.5612, 0.6424, 0.8127], ["O", 0.0833, 0.1862, 0.7345], ["O", 0.4461, 0.4475, 0.7464], ["Sc", 0.0527, 0.3016, 0.8626], ["O", 0.823, 0.1622, 0.961], ["O", 0.1212, 0.2258, 0.8991], ["O", 0.4926, 0.3233, 0.9186], ["O", 0.0091, 0.0073, 0.636], ["Sc", 0.6846, 0.5168, 0.934], ["Sc", 0.7717, 0.7087, 0.878], ["O", 0.6526, 0.528, 0.6791], ["Sc", 0.001, 0.1121, 0.7752], ["O", 0.6527, 0.1844, 0.6884], ["O", 0.1672, 0.3525, 0.6342], ["O", 0.887, 0.4594, 0.6948], ["Sc", 0.0339, 0.3518, 0.7302], ["Sc", 0.2665, 0.3953, 0.801], ["Ca", 0.3143, 0.8321, 0.9304], ["O", 0.4881, 0.4731, 0.6322], ["O", 0.5749, 0.1233, 0.9111], ["O", 0.6311, 0.7711, 0.6962], ["Sc", 0.3212, 0.916, 0.8378], ["Sc", 0.1962, 0.1804, 0.9384], ["Sc", 0.8695, 0.3309, 0.7929], ["O", 0.8587, 0.6538, 0.8447], ["O", 0.5052, 0.0039, 0.9637], ["O", 0.6984, 0.3499, 0.6351], ["Sc", 0.5116, 0.6708, 0.9411], ["O", 0.307, 0.8063, 0.8743], ["O", 0.3952, 0.0528, 0.8012], ["O", 0.3541, 0.6649, 0.6356], ["O", 0.8556, 0.2522, 0.8382], ["O", 0.0253, 0.022, 0.9623], ["O", 0.7276, 0.0383, 0.881], ["O", 0.1567, 0.5716, 0.7333], ["O", 0.369, 0.8721, 0.6943], ["Sc", 0.8555, 0.5721, 0.6629], ["O", 0.0704, 0.3442, 0.7815], ["O", 0.9801, 0.9161, 0.7868], ["O", 0.7352, 0.5239, 0.7364], ["O", 0.4874, 0.9304, 0.7531], ["O", 0.6514, 0.2815, 0.795], ["Ca", 0.2399, 0.9357, 0.6631], ["O", 0.7076, 0.6427, 0.7878], ["Sc", 0.4835, 0.2436, 0.8235], ["Sc", 0.1913, 0.9772, 0.7844], ["Ca", 0.9911, 0.8238, 0.9352], ["O", 0.9882, 0.501, 0.6367], ["O", 0.941, 0.5435, 0.7878], ["Ca", 0.007, 0.6732, 0.7259], ["Sc", 0.5125, 0.1926, 0.9477], ["O", 0.3413, 0.6718, 0.9628], ["O", 0.516, 0.5122, 0.9647], ["O", 0.2368, 0.0435, 0.9112], ["O", 0.616, 0.6314, 0.9095], ["O", 0.3842, 0.6123, 0.7924], ["O", 0.1494, 0.8006, 0.8126], ["Ca", 0.1831, 0.6326, 0.7831], ["Sc", 0.8434, 0.2909, 0.6648], ["O", 0.7903, 0.073, 0.7923], ["Sc", 0.5077, 0.6264, 0.6585], ["Sc", 0.7146, 0.3258, 0.7222], ["O", 0.6785, 0.3561, 0.9653], ["O", 0.3033, 0.1405, 0.697]]}, "structure_after_r2scan": {"lattice_angstrom": [[9.228, 5.328, 0.0], [-9.228, 5.328, 0.0], [0.0, 0.0, 45.784]], "sites_fractional": [["Si", 0.9945, 0.4957, 0.6002], ["Si", 0.1644, 0.8309, 0.5899], ["Si", 0.002, 0.0034, 0.6005], ["Si", 0.1653, 0.3363, 0.5993], ["Si", 0.3405, 0.6657, 0.6002], ["Si", 0.3269, 0.164, 0.5991], ["Si", 0.4961, 0.4908, 0.5974], ["Si", 0.6644, 0.8291, 0.5995], ["Si", 0.493, 0.9979, 0.5995], ["Si", 0.6722, 0.3334, 0.5995], ["Si", 0.8284, 0.6662, 0.5969], ["Si", 0.8263, 0.1573, 0.5996], ["C", 0.1673, 0.6629, 0.587], ["C", 0.3296, 0.9991, 0.5838], ["C", 0.1644, 0.1683, 0.5851], ["C", 0.3326, 0.4992, 0.5844], ["C", 0.4999, 0.8341, 0.5856], ["C", 0.5001, 0.3263, 0.5851], ["C", 0.6615, 0.6631, 0.5842], ["C", 0.8324, 0.9951, 0.5857], ["C", 0.6633, 0.1632, 0.5855], ["C", 0.8341, 0.5013, 0.5847], ["C", 0.9986, 0.8343, 0.5846], ["C", 0.9942, 0.33, 0.586], ["Si", 0.1669, 0.665, 0.5433], ["Si", 0.3335, 0.0009, 0.5426], ["Si", 0.166, 0.1675, 0.5441], ["Si", 0.3336, 0.5001, 0.5437], ["Si", 0.5007, 0.8334, 0.5442], ["Si", 0.5001, 0.3319, 0.5439], ["Si", 0.665, 0.6658, 0.5435], ["Si", 0.8333, 0.9995, 0.5442], ["Si", 0.6661, 0.1659, 0.5442], ["Si", 0.8329, 0.4992, 0.5437], ["Si", 0.9994, 0.8343, 0.5427], ["Si", 0.9981, 0.3321, 0.5444], ["C", 0.1667, 0.5, 0.5299], ["C", 0.3333, 0.8333, 0.5299], ["C", 0.1667, 1.0, 0.5299], ["C", 0.3333, 0.3333, 0.5299], ["C", 0.5, 0.6667, 0.5299], ["C", 0.5, 0.1667, 0.5299], ["C", 0.6667, 0.5, 0.5299], ["C", 0.8333, 0.8333, 0.5299], ["C", 0.6667, 1.0, 0.5299], ["C", 0.8333, 0.3333, 0.5299], ["C", 0.0, 0.6667, 0.5299], ["C", 0.0, 0.1667, 0.5299], ["Si", 0.1667, 0.5, 0.4886], ["Si", 0.3333, 0.8333, 0.4886], ["Si", 0.1667, 1.0, 0.4886], ["Si", 0.3333, 0.3333, 0.4886], ["Si", 0.5, 0.6667, 0.4886], ["Si", 0.5, 0.1667, 0.4886], ["Si", 0.6667, 0.5, 0.4886], ["Si", 0.8333, 0.8333, 0.4886], ["Si", 0.6667, 1.0, 0.4886], ["Si", 0.8333, 0.3333, 0.4886], ["Si", 0.0, 0.6667, 0.4886], ["Si", 0.0, 0.1667, 0.4886], ["C", 0.1667, 0.6667, 0.4748], ["C", 0.3333, 0.0, 0.4748], ["C", 0.1667, 0.1667, 0.4748], ["C", 0.3333, 0.5, 0.4748], ["C", 0.5, 0.8333, 0.4748], ["C", 0.5, 0.3333, 0.4748], ["C", 0.6667, 0.6667, 0.4748], ["C", 0.8333, 0.0, 0.4748], ["C", 0.6667, 0.1667, 0.4748], ["C", 0.8333, 0.5, 0.4748], ["C", 0.0, 0.8333, 0.4748], ["C", 0.0, 0.3333, 0.4748], ["Si", 0.1667, 0.6667, 0.4336], ["Si", 0.3333, 0.0, 0.4336], ["Si", 0.1667, 0.1667, 0.4336], ["Si", 0.3333, 0.5, 0.4336], ["Si", 0.5, 0.8333, 0.4336], ["Si", 0.5, 0.3333, 0.4336], ["Si", 0.6667, 0.6667, 0.4336], ["Si", 0.8333, 0.0, 0.4336], ["Si", 0.6667, 0.1667, 0.4336], ["Si", 0.8333, 0.5, 0.4336], ["Si", 0.0, 0.8333, 0.4336], ["Si", 0.0, 0.3333, 0.4336], ["C", 1.0, 0.5, 0.4199], ["C", 0.1667, 0.8333, 0.4199], ["C", 0.0, 0.0, 0.4199], ["C", 0.1667, 0.3333, 0.4199], ["C", 0.3333, 0.6667, 0.4199], ["C", 0.3333, 0.1667, 0.4199], ["C", 0.5, 0.5, 0.4199], ["C", 0.6667, 0.8333, 0.4199], ["C", 0.5, 1.0, 0.4199], ["C", 0.6667, 0.3333, 0.4199], ["C", 0.8333, 0.6667, 0.4199], ["C", 0.8333, 0.1667, 0.4199], ["Si", 1.0, 0.5, 0.3786], ["Si", 0.1667, 0.8333, 0.3786], ["Si", 0.0, 0.0, 0.3786], ["Si", 0.1667, 0.3333, 0.3786], ["Si", 0.3333, 0.6667, 0.3786], ["Si", 0.3333, 0.1667, 0.3786], ["Si", 0.5, 0.5, 0.3786], ["Si", 0.6667, 0.8333, 0.3786], ["Si", 0.5, 1.0, 0.3786], ["Si", 0.6667, 0.3333, 0.3786], ["Si", 0.8333, 0.6667, 0.3786], ["Si", 0.8333, 0.1667, 0.3786], ["C", 0.1667, 0.6667, 0.3648], ["C", 0.3333, 0.0, 0.3648], ["C", 0.1667, 0.1667, 0.3648], ["C", 0.3333, 0.5, 0.3648], ["C", 0.5, 0.8333, 0.3648], ["C", 0.5, 0.3333, 0.3648], ["C", 0.6667, 0.6667, 0.3648], ["C", 0.8333, 0.0, 0.3648], ["C", 0.6667, 0.1667, 0.3648], ["C", 0.8333, 0.5, 0.3648], ["C", 0.0, 0.8333, 0.3648], ["C", 0.0, 0.3333, 0.3648], ["H", 0.1667, 0.6667, 0.3414], ["H", 0.3333, 0.0, 0.3414], ["H", 0.1667, 0.1667, 0.3414], ["H", 0.3333, 0.5, 0.3414], ["H", 0.5, 0.8333, 0.3414], ["H", 0.5, 0.3333, 0.3414], ["H", 0.6667, 0.6667, 0.3414], ["H", 0.8333, 0.0, 0.3414], ["H", 0.6667, 0.1667, 0.3414], ["H", 0.8333, 0.5, 0.3414], ["H", 0.0, 0.8333, 0.3414], ["H", 0.0, 0.3333, 0.3414], ["Si", 0.0026, 0.505, 0.9983], ["Si", 0.1675, 0.8331, 0.9993], ["Si", 0.0044, 0.003, 0.9988], ["Si", 0.1693, 0.3336, 0.9993], ["Si", 0.3324, 0.6657, 0.9991], ["Si", 0.3336, 0.1675, 0.0031], ["Si", 0.5025, 0.5009, 0.0006], ["Si", 0.6686, 0.8355, 0.0002], ["Si", 0.5002, 0.998, 0.0011], ["Si", 0.6729, 0.3399, 0.0017], ["Si", 0.8317, 0.6671, 0.0003], ["Si", 0.8334, 0.1668, 0.9983], ["C", 0.1688, 0.668, 0.0134], ["C", 0.3346, 0.9996, 0.0141], ["C", 0.1669, 0.1678, 0.0144], ["C", 0.3342, 0.5002, 0.0132], ["C", 0.5005, 0.8326, 0.0136], ["C", 0.5029, 0.3351, 0.0146], ["C", 0.667, 0.6691, 0.0142], ["C", 0.8361, 0.0021, 0.0125], ["C", 0.6681, 0.1677, 0.0132], ["C", 0.8371, 0.5039, 0.0143], ["C", 0.0007, 0.8348, 0.0129], ["C", 0.0006, 0.3339, 0.012], ["Si", 0.1669, 0.6666, 0.0545], ["Si", 0.3333, 0.9992, 0.0552], ["Si", 0.166, 0.1667, 0.0552], ["Si", 0.3331, 0.5, 0.0546], ["Si", 0.4996, 0.8327, 0.0549], ["Si", 0.5007, 0.3341, 0.0555], ["Si", 0.6666, 0.6673, 0.0551], ["Si", 0.8341, 0.0004, 0.0544], ["Si", 0.6672, 0.1668, 0.0548], ["Si", 0.8345, 0.5009, 0.0551], ["Si", 0.0, 0.8335, 0.0545], ["Si", 0.9999, 0.3333, 0.054], ["C", 0.1667, 0.5, 0.0686], ["C", 0.3333, 0.8333, 0.0686], ["C", 0.1667, 1.0, 0.0686], ["C", 0.3333, 0.3333, 0.0686], ["C", 0.5, 0.6667, 0.0686], ["C", 0.5, 0.1667, 0.0686], ["C", 0.6667, 0.5, 0.0686], ["C", 0.8333, 0.8333, 0.0686], ["C", 0.6667, 1.0, 0.0686], ["C", 0.8333, 0.3333, 0.0686], ["C", 0.0, 0.6667, 0.0686], ["C", 0.0, 0.1667, 0.0686], ["Si", 0.1667, 0.5, 0.11], ["Si", 0.3333, 0.8333, 0.11], ["Si", 0.1667, 1.0, 0.11], ["Si", 0.3333, 0.3333, 0.11], ["Si", 0.5, 0.6667, 0.11], ["Si", 0.5, 0.1667, 0.11], ["Si", 0.6667, 0.5, 0.11], ["Si", 0.8333, 0.8333, 0.11], ["Si", 0.6667, 1.0, 0.11], ["Si", 0.8333, 0.3333, 0.11], ["Si", 0.0, 0.6667, 0.11], ["Si", 0.0, 0.1667, 0.11], ["C", 0.1667, 0.6667, 0.1238], ["C", 0.3333, 0.0, 0.1238], ["C", 0.1667, 0.1667, 0.1238], ["C", 0.3333, 0.5, 0.1238], ["C", 0.5, 0.8333, 0.1238], ["C", 0.5, 0.3333, 0.1238], ["C", 0.6667, 0.6667, 0.1238], ["C", 0.8333, 0.0, 0.1238], ["C", 0.6667, 0.1667, 0.1238], ["C", 0.8333, 0.5, 0.1238], ["C", 0.0, 0.8333, 0.1238], ["C", 0.0, 0.3333, 0.1238], ["Si", 0.1667, 0.6667, 0.165], ["Si", 0.3333, 0.0, 0.165], ["Si", 0.1667, 0.1667, 0.165], ["Si", 0.3333, 0.5, 0.165], ["Si", 0.5, 0.8333, 0.165], ["Si", 0.5, 0.3333, 0.165], ["Si", 0.6667, 0.6667, 0.165], ["Si", 0.8333, 0.0, 0.165], ["Si", 0.6667, 0.1667, 0.165], ["Si", 0.8333, 0.5, 0.165], ["Si", 0.0, 0.8333, 0.165], ["Si", 0.0, 0.3333, 0.165], ["C", 1.0, 0.5, 0.1786], ["C", 0.1667, 0.8333, 0.1786], ["C", 0.0, 0.0, 0.1786], ["C", 0.1667, 0.3333, 0.1786], ["C", 0.3333, 0.6667, 0.1786], ["C", 0.3333, 0.1667, 0.1786], ["C", 0.5, 0.5, 0.1786], ["C", 0.6667, 0.8333, 0.1786], ["C", 0.5, 1.0, 0.1786], ["C", 0.6667, 0.3333, 0.1786], ["C", 0.8333, 0.6667, 0.1786], ["C", 0.8333, 0.1667, 0.1786], ["Si", 1.0, 0.5, 0.22], ["Si", 0.1667, 0.8333, 0.22], ["Si", 0.0, 0.0, 0.22], ["Si", 0.1667, 0.3333, 0.22], ["Si", 0.3333, 0.6667, 0.22], ["Si", 0.3333, 0.1667, 0.22], ["Si", 0.5, 0.5, 0.22], ["Si", 0.6667, 0.8333, 0.22], ["Si", 0.5, 1.0, 0.22], ["Si", 0.6667, 0.3333, 0.22], ["Si", 0.8333, 0.6667, 0.22], ["Si", 0.8333, 0.1667, 0.22], ["C", 0.1667, 0.6667, 0.2338], ["C", 0.3333, 0.0, 0.2338], ["C", 0.1667, 0.1667, 0.2338], ["C", 0.3333, 0.5, 0.2338], ["C", 0.5, 0.8333, 0.2338], ["C", 0.5, 0.3333, 0.2338], ["C", 0.6667, 0.6667, 0.2338], ["C", 0.8333, 0.0, 0.2338], ["C", 0.6667, 0.1667, 0.2338], ["C", 0.8333, 0.5, 0.2338], ["C", 0.0, 0.8333, 0.2338], ["C", 0.0, 0.3333, 0.2338], ["H", 0.1667, 0.6667, 0.2571], ["H", 0.3333, 0.0, 0.2571], ["H", 0.1667, 0.1667, 0.2571], ["H", 0.3333, 0.5, 0.2571], ["H", 0.5, 0.8333, 0.2571], ["H", 0.5, 0.3333, 0.2571], ["H", 0.6667, 0.6667, 0.2571], ["H", 0.8333, 0.0, 0.2571], ["H", 0.6667, 0.1667, 0.2571], ["H", 0.8333, 0.5, 0.2571], ["H", 0.0, 0.8333, 0.2571], ["H", 0.0, 0.3333, 0.2571], ["O", 0.1725, 0.324, 0.9632], ["O", 0.6508, 0.7644, 0.8484], ["Sc", 0.7933, 0.0145, 0.8363], ["Ca", 0.3981, 0.7055, 0.7251], ["O", 0.2205, 0.1715, 0.784], ["O", 0.8438, 0.2773, 0.7476], ["Sc", 0.574, 0.0289, 0.7882], ["Sc", 0.7463, 0.2239, 0.8761], ["Sc", 0.5269, 0.8344, 0.8718], ["Ca", 0.1542, 0.1982, 0.6665], ["Ca", 0.0066, 0.3496, 0.9372], ["O", 0.0042, 0.0918, 0.8435], ["Sc", 0.4169, 0.0132, 0.7245], ["O", 0.5966, 0.2637, 0.86], ["O", 0.9393, 0.8807, 0.8918], ["O", 0.6621, 0.841, 0.9637], ["O", 0.8171, 0.6612, 0.9649], ["O", 0.9502, 0.3704, 0.8896], ["O", 0.1715, 0.8369, 0.9641], ["Sc", 0.9125, 0.6878, 0.8045], ["O", 0.8524, 0.5955, 0.9061], ["Sc", 0.1086, 0.0434, 0.876], ["O", 0.0037, 0.5103, 0.9634], ["O", 0.9974, 0.754, 0.6813], ["Ca", 0.5052, 0.2824, 0.6621], ["Ca", 0.175, 0.5176, 0.6676], ["Ca", 0.0087, 0.5972, 0.8735], ["O", 0.5092, 0.8191, 0.9153], ["O", 0.5316, 0.9338, 0.8315], ["O", 0.473, 0.4017, 0.8119], ["O", 0.0132, 0.2907, 0.6873], ["O", 0.312, 0.1479, 0.6342], ["O", 0.3352, 0.1694, 0.9673], ["Sc", 0.5883, 0.5616, 0.715], ["Sc", 0.2923, 0.2017, 0.736], ["Ca", 0.5817, 0.9492, 0.6666], ["O", 0.2087, 0.4233, 0.8382], ["O", 0.461, 0.9928, 0.6341], ["O", 0.3724, 0.5187, 0.6916], ["Sc", 0.602, 0.4141, 0.7704], ["Sc", 0.6623, 0.0007, 0.9356], ["Ca", 0.8458, 0.8425, 0.6663], ["O", 0.5192, 0.2191, 0.7419], ["O", 0.6571, 0.817, 0.6355], ["O", 0.226, 0.962, 0.743], ["O", 0.3017, 0.077, 0.8525], ["O", 0.8073, 0.1359, 0.635], ["O", 0.8312, 0.684, 0.6317], ["Sc", 0.4343, 0.1634, 0.8895], ["Sc", 0.5619, 0.6251, 0.8129], ["O", 0.0821, 0.1682, 0.7351], ["O", 0.4411, 0.4188, 0.7459], ["Sc", 0.0541, 0.2891, 0.8624], ["O", 0.8204, 0.1569, 0.9618], ["O", 0.1224, 0.2158, 0.8989], ["O", 0.498, 0.3185, 0.918], ["O", 0.0094, 0.0032, 0.6361], ["Sc", 0.6833, 0.5103, 0.9349], ["Sc", 0.7749, 0.6998, 0.8786], ["O", 0.6517, 0.5154, 0.6794], ["Sc", 0.9984, 0.0939, 0.7756], ["O", 0.6539, 0.1714, 0.6889], ["O", 0.1668, 0.3514, 0.6342], ["O", 0.888, 0.4537, 0.694], ["Sc", 0.041, 0.341, 0.7314], ["Sc", 0.2682, 0.3774, 0.8007], ["Ca", 0.3103, 0.8221, 0.9313], ["O", 0.4899, 0.4707, 0.6324], ["O", 0.5753, 0.1145, 0.9114], ["O", 0.6296, 0.7572, 0.6964], ["Sc", 0.3193, 0.8988, 0.8377], ["Sc", 0.1898, 0.1715, 0.939], ["Sc", 0.8676, 0.3114, 0.7933], ["O", 0.8707, 0.6512, 0.8458], ["O", 0.5034, 0.9989, 0.9641], ["O", 0.702, 0.3476, 0.6351], ["Sc", 0.5097, 0.6644, 0.9414], ["O", 0.3015, 0.7887, 0.8745], ["O", 0.3957, 0.0383, 0.8016], ["O", 0.3549, 0.6635, 0.636], ["O", 0.8561, 0.2363, 0.8386], ["O", 0.0216, 0.015, 0.9627], ["O", 0.7225, 0.0229, 0.8798], ["O", 0.1541, 0.564, 0.7348], ["O", 0.3688, 0.861, 0.6938], ["Sc", 0.8531, 0.5631, 0.6617], ["O", 0.0718, 0.3301, 0.7812], ["O", 0.9798, 0.8971, 0.7859], ["O", 0.7368, 0.5144, 0.7367], ["O", 0.4825, 0.9142, 0.7533], ["O", 0.6517, 0.2625, 0.7956], ["Ca", 0.2399, 0.9343, 0.6643], ["O", 0.7083, 0.6219, 0.7889], ["Sc", 0.4855, 0.2282, 0.8239], ["Sc", 0.194, 0.9676, 0.7847], ["Ca", 0.989, 0.8162, 0.9363], ["O", 0.9907, 0.499, 0.6365], ["O", 0.9403, 0.5235, 0.7899], ["Ca", 0.9981, 0.6573, 0.7251], ["Sc", 0.5083, 0.1858, 0.9477], ["O", 0.3405, 0.6669, 0.9631], ["O", 0.5142, 0.507, 0.9649], ["O", 0.2398, 0.0379, 0.912], ["O", 0.618, 0.6282, 0.91], ["O", 0.3887, 0.5949, 0.7913], ["O", 0.1526, 0.7852, 0.8107], ["Ca", 0.1798, 0.6044, 0.7854], ["Sc", 0.8457, 0.2829, 0.665], ["O", 0.7901, 0.0591, 0.7926], ["Sc", 0.5066, 0.6216, 0.6588], ["Sc", 0.7215, 0.3188, 0.7219], ["O", 0.6743, 0.3479, 0.9655], ["O", 0.313, 0.1401, 0.6948]]}, "definitions": "The barrier for holes is the channel's valence edge less the insulator's, and that for electrons is the insulator's conduction edge less the channel's. By our own rule, the glass's valence edge passes over one filled level for every 20 anions, which in oxides usually puts it 0.2 to 0.7 eV under the highest, and with nitrogen can put it further. Its conduction edge passes over up to as many empty levels that are spread over fewer than ten atoms.", "run_times": ["r²SCAN and HSE06 on the channel's crystal (8 atoms): 8 s on 16 vCPUs (Intel Xeon).", "melt, quench and vibrations of the glass with PET-MAD, 6 runs (108 atoms): 1,575 to 2,418 s each on 4 vCPUs (AMD EPYC, Intel Xeon).", "r²SCAN relaxation of the glass in the DFT code, 6 runs (108 atoms): 128 to 762 s each on 16 vCPUs (AMD EPYC, Intel Xeon).", "levels of the glass in the DFT code, once with HSE06 and twice with dielectric-dependent PBE0, 6 runs (108 atoms): 433 to 566 s each on 16 vCPUs (AMD EPYC, Intel Xeon).", "melt and quench of the insulator on the channel with PET-MAD, 10 runs (281 atoms): 649 to 3,002 s each on 16 vCPUs (AMD EPYC, Intel Xeon).", "r²SCAN relaxation of the stack in the DFT code, 10 runs (377 atoms): 281 to 489 s each on 16 vCPUs (Intel Xeon)."]}